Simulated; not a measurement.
{"formula": "LaYMo2C3", "space_group": "Cm", "property": "orbital make-up of the electronic states", "method": {"name": "r²SCAN, with Löwdin's projections of the states", "program": "our DFT code", "known_error": "In our tests on 61 crystals, our DFT code and VASP agreed within 0.05 eV on a centre and 1 point on a share nine times in ten, but another choice of orbitals often changes a share by 10 to 60% of itself, and typically moves a centre by 0.1 eV, or by 0.3 for an early metal's d and 0.7 for a metal's p."}, "notes": ["Our DFT code projects the states on free atoms' orbitals, made orthogonal by Löwdin's method, and our own script averages over energy, so counts and shares are approximate.", "A shell's centre is the mean energy of the middle 80% of its filled states, over all its element's atoms, and its marks are the means around their 10% and 90% points. Its count includes its share of the bonds, so a formally empty shell has one too.", "Energies are from the Fermi level, and states are counted down to −12 eV, or −17 for La 5d, Y 4d, Mo 4d and C 2p. A shell may have gaps between its marks, so its centre is a mean and needn't be a level. Weight in a distant band can pull a mark far out, and the centre too.", "Densities of states are of both spins, and are converged to about 5%, except beside narrow peaks and in dips. Those at the Fermi level are averaged over about 0.1 eV, so beside a steep edge they take in its tail.", "The rest of the states lies in shells that aren't named, such as most elements' outer s, or in no orbital, as between the atoms. Most metals' empty p shells aren't projected on, so their neighbours' counts and shares take in part of that weight.", "The d shells of La and Y are wide enough to take in part of the neighbours' states, so their weight in the filled states and at the Fermi level can be too high.", "The f shell of La is empty in the free atom, so its count is mixed in from other states, and its weight in the filled states and at the Fermi level depends much on the projection."], "structure": {"cell": {"a": 11.358, "b": 3.471, "c": 5.864, "beta": 105.72}, "sites": [["La", "2a", 0, 0, 0], ["Y", "2a", 0.2185, 0, 0.6484], ["Mo", "2a", 0.4532, 0, 0.4419], ["Mo", "2a", 0.7606, 0, 0.2167], ["C", "2a", 0.3247, 0, 0.0931], ["C", "2a", 0.6098, 0, 0.3413], ["C", "2a", 0.8814, 0, 0.5571]], "relaxed_in": "r²SCAN", "starting_structure": "a calculated one from the Open Quantum Materials Database"}, "values": {"filled_shells": {"La 5d": {"electrons_per_atom": 2.1, "centre_eV": null, "lower_mark_eV": null, "upper_mark_eV": -0.4}, "La 4f": {"electrons_per_atom": 0.2, "centre_eV": -2.14, "lower_mark_eV": -6.5, "upper_mark_eV": -0.3}, "Y 4d": {"electrons_per_atom": 1.9, "centre_eV": null, "lower_mark_eV": null, "upper_mark_eV": -0.4}, "Mo 4d": {"electrons_per_atom": 5.0, "centre_eV": -3.27, "lower_mark_eV": null, "upper_mark_eV": -0.7}, "C 2p": {"electrons_per_atom": 3.2, "centre_eV": -3.57, "lower_mark_eV": -5.1, "upper_mark_eV": -1.7}}, "states_at_the_fermi_level_per_eV_per_atom": 0.49, "mean_states_per_eV_per_atom_in_ranges_from_the_fermi_level": {"−1.5 to 0 eV": 0.52, "−0.3 to 0 eV": 0.44, "0 to 0.3 eV": 0.57, "0 to 1.5 eV": 0.47}, "shares_at_the_fermi_level_percent": {"Mo 4d": 48, "La 5d": 17, "Y 4d": 15, "C 2p": 13, "La 4f": 3, "the rest": 5}, "states_at_the_fermi_level_per_eV_per_atom_of_its_element": {"La 5d": 0.57, "La 4f": 0.094, "Y 4d": 0.51, "Mo 4d": 0.82, "C 2p": 0.15}}, "ground_state": {"method": "r²SCAN", "program": "our DFT code", "energy_above_hull_meV_per_atom": 47, "magnetic_order": "none"}, "notes_on_the_results": {"notes": ["Part of La 5d lies far down, among the s bands, which pull its lower mark down to −9.1 eV, and can pull its centre too, which comes out at −2.91 eV, so neither is given as a value.", "Part of Y 4d lies far down, among the s bands, which pull its lower mark down to −9.1 eV, and can pull its centre too, which comes out at −2.81 eV, so neither is given as a value.", "Part of Mo 4d lies far down, among the s bands, which pull its lower mark down to −7.9 eV, so that isn't given as a value.", "Within 1.5 eV of the Fermi level the density of states, per eV and atom and averaged over about 0.1 eV, is highest (0.77) at −1.00 eV. It stays above half of that from −1.73 to −0.38 eV, which reaches beyond those 1.5 eV. Within 1.5 eV of the Fermi level it is lowest (0.37) at −0.30 eV."]}, "run_times": {"this_property": ["Our DFT code, r²SCAN single point with density of states (7 atoms, 847 k-points, 4,800-point k-mesh for the density of states): 69 s on 16 vCPUs (AMD EPYC)."]}}